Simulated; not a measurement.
{"formula": "Hf3Zr3GaSb2", "space_group": "P-62m", "property": "surface energy and work function", "of": {"face": "(1 1 -2 0)", "terminations": ["2 Hf, with GaSb2 at 0.91 Å beneath it as cut", "Hf, with 2 Zr at 0.31 Å beneath it as cut"]}, "method": {"name": "r²SCAN on a slab", "program": "dft", "known_error": "In our r²SCAN tests, work functions were 0.2 eV too low on average and up to 0.7 (37 faces of 16 crystals), and five elements' mean surface energies within 21% of measurement; compounds' are untested."}, "notes": ["The surface stress is rough: in our test on one face of a metal, it went from 0.8 to 1.9 N/m with the mesh and the thickness.", "The cut breaks 19.5 Hf–Zr (3.29 to 3.33 Å), 7.8 Hf–Sb (2.92 Å), 7.8 Zr–Sb (3.02 Å) and 1.9 Zr–Ga (3.04 Å) bonds per nm², for the two new faces together.", "The slab's two sides differ, so its energy and stress are their means, and any pair of numbers is in the order of the terminations.", "The slab is bare and stoichiometric. A learned potential (PET-OMat) chose its cut and starting positions, from which r²SCAN relaxed it, with its middle held. A reconstruction may have been missed, and no other thickness was tried.", "The values leave out spin–orbit coupling."], "values": {"mean_surface_energy_J_per_m2": 1.8, "work_function_eV": [3.31, 3.65], "mean_tensile_surface_stress_averaged_over_directions_N_per_m": 1.0, "outer_atoms_move_out_from_slab_middle_A": [{"Hf": -0.18}, {"Hf": 0.01}]}, "structure": {"cell": {"a": 7.552, "c": 3.922}, "sites": [["Hf", "3f", 0.2418, 0, 0], ["Zr", "3g", 0.598, 0, 0.5], ["Ga", "1b", 0, 0, 0.5], ["Sb", "2c", "1/3", "2/3", 0]], "relaxed_in": "r²SCAN", "starting_structure": "a calculated one from the Open Quantum Materials Database", "slab": {"atoms": 27, "thickness_A": 11.3, "surface_cell": {"a": 3.92, "b": 13.08, "gamma": 90.0}}}, "ground_state": {"method": "r²SCAN", "program": "dft", "energy_above_hull_meV_per_atom": 0, "magnetic_order": "none"}, "run_times": {"this_property": ["The learned potential PET-OMat, first guess at the structure, which DFT may not use (9 atoms): 11 s on 4 vCPUs (AMD EPYC).", "The learned potential PET-OMat, screening and relaxations of candidate slabs, 3 runs (at most 112 atoms): from 26 s (1 face) to 2.7 min (10 faces) on 16 vCPUs, summing to 4.4 min.", "r²SCAN relaxation in a fixed cell, 3 runs (cell with vacuum): from 51 s (27 atoms, 25 k-points, 6 steps) to 80 s (27 atoms, 30 k-points, 4 steps) on 16 vCPUs (Intel Xeon), summing to 3.2 min.", "r²SCAN single point, 3 runs (cell with vacuum): from 51 s (27 atoms, 64 k-points) to 1.9 min (27 atoms, 70 k-points) on 16 vCPUs (Intel Xeon), summing to 4.0 min.", "r²SCAN single point, 3 runs (9 atoms): from 62 s (1,088 k-points) to 3.8 min (1,260 k-points) on 4 vCPUs (Intel Xeon), summing to 8.2 min.", "Together these used 3.7 vCPU-hours.", "These runs were for 3 cuts of its faces together."]}}